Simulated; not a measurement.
{"formula": "Ba2WO5", "space_group": "Pnma", "property": "orbital make-up of the electronic states", "method": {"name": "r²SCAN, with Löwdin's projections of the states", "program": "our DFT code", "known_error": "In our tests on 61 crystals, our DFT code and VASP agreed within 0.05 eV on a centre and 1 point on a share nine times in ten, but another choice of orbitals often changes a share by 10 to 60% of itself, and typically moves a centre by 0.1 eV, or by 0.3 for an early metal's d and 0.7 for a metal's p."}, "notes": ["Our DFT code projects the states on free atoms' orbitals, made orthogonal by Löwdin's method, and our own script averages over energy, so counts and shares are approximate.", "A shell's centre is the mean energy of the middle 80% of its filled states, over all its element's atoms, and its marks are the means around their 10% and 90% points. Its count includes its share of the bonds, so a formally empty shell has one too.", "What a shell has below the lowest energy that is counted, as in the 2s bands of N, O and F, is left out, so its count can be short.", "Energies are from the valence-band top, and states are counted down to −12 eV, or −17 for Ba 5p. A shell may have gaps between its marks, so its centre is a mean and needn't be a level. Weight in a distant band can pull a mark far out, and the centre too.", "The shares of the highest filled and the lowest empty state are means over any states that are degenerate with them. Those within 0.3 eV can differ, since a flatter band nearby can outweigh that state.", "The rest of the states lies in shells that aren't named, such as most elements' outer s, or in no orbital, as between the atoms. Most metals' empty p shells aren't projected on, so their neighbours' counts and shares take in part of that weight.", "The empty d shell of Ba is projected on for the shares, and not for the counts.", "The d shell of Ba is wide enough to take in part of the neighbours' states, so its weight in the filled states can be too high.", "These states are calculated without spin–orbit coupling, which would split Ba 5p and W 5d.", "The remaining notes are on the crystal's structure and ground state.", "In a wide-gap oxide of Ti, V, Nb, Ta, Mo or W, the gap in r²SCAN is typically 0 to 15% below the measured edge of absorption, by our tests."], "values": {"filled_shells": {"Ba 5p": {"electrons_per_atom": 5.9, "centre_eV": -10.62, "lower_mark_eV": -11.0, "upper_mark_eV": -9.5}, "W 5d": {"electrons_per_atom": 3.1, "centre_eV": -3.95, "lower_mark_eV": -5.0, "upper_mark_eV": -3.2}, "O 2p": {"electrons_per_atom": 5.1, "centre_eV": -2.04, "lower_mark_eV": -4.3, "upper_mark_eV": -0.4}}, "shares_within_0.3_eV_of_the_valence_band_top_percent": {"O 2p": 95, "Ba 5d": 3, "the rest": 2}, "shares_within_0.3_eV_of_the_conduction_band_bottom_percent": {"W 5d": 64, "O 2p": 26, "Ba 5d": 6, "the rest": 4}, "shares_of_the_highest_filled_state_percent": {"O 2p": 96, "Ba 5d": 1, "the rest": 3}, "shares_of_the_lowest_empty_state_percent": {"W 5d": 65, "O 2p": 24, "Ba 5d": 7, "the rest": 5}}, "structure": {"cell": {"a": 7.422, "b": 5.736, "c": 11.533}, "sites": [["Ba", "4c", 0.0218, 0.25, 0.2143], ["Ba", "4c", 0.3229, 0.25, 0.9158], ["W", "4c", 0.322, 0.25, 0.5657], ["O", "4a", 0, 0, 0], ["O", "4c", 0.2251, 0.25, 0.4092], ["O", "4c", 0.4734, 0.25, 0.6947], ["O", "8d", 0.1768, 0.0103, 0.6143]], "relaxed_in": "r²SCAN", "starting_structure": "a calculated one from the Materials Project"}, "ground_state": {"method": "r²SCAN", "program": "our DFT code", "energy_above_hull_meV_per_atom": 0, "magnetic_order": "none"}, "notes_on_the_results": {"notes": ["The highest energy at which Ba 5p holds most of the states is −10.25 eV, and the next band begins 5.15 eV above that."]}, "run_times": {"this_property": ["Our DFT code, r²SCAN single point with density of states, 2 runs (32 atoms, 60 k-points, 400-point k-mesh for the density of states): 79 s to 1.7 min each on 16 vCPUs (AMD EPYC).", "Of these, the runs added for the analysis of the shells used 27 vCPU-minutes.", "Of these, the runs added for the analysis of the band edges used 21 vCPU-minutes."]}}